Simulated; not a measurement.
{"formula": "CsUO3Cl", "space_group": "P2_1/m", "property": "band gap", "method": {"name": "HSE06, without phonons or spin–orbit coupling, but for the values that name the coupling", "program": "dft"}, "notes": ["The change that spin–orbit coupling makes to the gap is from HSE06 made self-consistent with it.", "Coordinates of k are in the reciprocal axes of the conventional cell."], "values": {"band_gap_eV": 3.79, "gap_type": "direct", "valence_top_at": "Γ", "conduction_bottom_at": "Γ", "least_direct_gap_eV": 3.79, "band_gap_with_spin_orbit_eV": 3.23, "least_direct_gap_with_spin_orbit_eV": 3.23}, "structure": {"cell": {"a": 7.835, "b": 4.138, "c": 8.89, "beta": 105.58}, "sites": [["Cs", "2e", 0.148, 0.25, 0.2527], ["U", "2e", 0.3815, 0.25, 0.8309], ["O", "2e", 0.175, 0.25, 0.8894], ["O", "2e", 0.5529, 0.25, 0.0815], ["O", "2e", 0.5742, 0.25, 0.7548], ["Cl", "2e", 0.7796, 0.25, 0.4082]], "relaxed_in": "r²SCAN", "starting_structure": "a measured one from the Crystallography Open Database"}, "ground_state": {"method": "r²SCAN", "program": "dft", "energy_above_hull_meV_per_atom": 0, "band_gap_eV": 2.1, "band_gap_with_spin_orbit_eV": 1.65, "magnetic_order": "none"}, "notes_on_the_results": {"notes": ["The valence bands are as high at the zone-boundary point k = (0, 0, 0.5), to within 0.01 eV.", "The conduction bands are as low at the zone-boundary point k = (0.5, 0, −0.5), to within 0.01 eV.", "A uranyl group also absorbs light from about 2.5 eV (Skrodzki et al., 2018, Sci. Rep. 8, 11629), by an excitation within the group, which a band gap leaves out."]}, "run_times": {"this_property": ["HSE06 single point with band energies, 2 runs (12 atoms): 46 s (18 k-points, bands at 3 k-points) and 1.8 min (48 k-points, bands at 4 k-points) on 16 vCPUs (AMD EPYC).", "HSE06+SOC single point with band energies (12 atoms, 18 k-points, bands at 3 k-points): 4.5 min on 16 vCPUs (AMD EPYC).", "Together these used 1.9 vCPU-hours."]}}